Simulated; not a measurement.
{"formula": "GdCuSn", "space_group": "P6_3mc", "property": "plasma frequency and Fermi velocity", "method": {"name": "r²SCAN", "program": "The DFT code and BoltzTraP2 26.3.1", "known_error": "In our tests on 28 metals, its plasma frequencies missed the measured ones by 13% in the median and were mostly too high, most of all in the magnets Fe and FeSn, at 1.7 and 2.6 times the measured."}, "notes": ["BoltzTraP2 interpolated the bands from 360 irreducible k-points. The sums over the Fermi surface are at 300 K, without spin–orbit coupling, averaged over magnetic domains. The plasma frequency is Drude's, unscreened. All electrons are taken to have one mean free path λ, which isn't calculated. Correlations that make electrons heavier are left out.", "These are the figures of the magnetic order that is given, and can change much with that order.", "The remaining notes are on the crystal's structure and ground state.", "A real form can lie above another if it is made at high pressure or temperature. DFT can also misrank two forms, as r²SCAN puts rutile above anatase, and hcp Co above bcc.", "r²SCAN can choose the wrong magnetic order in a metal."], "structure": {"cell": {"a": 4.539, "c": 7.38}, "sites": [["Gd", "2a", 0, 0, 0], ["Cu", "2b", "1/3", "2/3", 0.1818], ["Sn", "2b", "1/3", "2/3", 0.7688]], "relaxed_in": "r²SCAN", "starting_structure": "a calculated one from the Materials Project"}, "values": {"plasma_frequency_eV": 1.67, "rms_fermi_velocity_1e5_m_per_s": 4.78, "resistivity_times_mean_free_path_1e-16_ohm_m2": 97.4, "lowest_plasma_frequency_eV": 1.22, "highest_plasma_frequency_eV": 1.85, "resistivity_times_mean_free_path_along_best_axis_1e-16_ohm_m2": 83.9, "resistivity_times_mean_free_path_along_worst_axis_1e-16_ohm_m2": 144}, "ground_state": {"method": "r²SCAN", "program": "dft", "energy_above_hull_meV_per_atom": 6, "magnetic_order": "antiferromagnetic"}, "notes_on_the_results": {"notes": ["The plasma frequency is 1.85 eV in the ab plane and 1.22 along c, with a root mean square of 1.67. On their own k-mesh, these sums have 0.10 states per eV and atom at the Fermi level.", "The resistivity times λ is 83.9 × 10⁻¹⁶ Ω m² in the ab plane and 144 along c, with a harmonic mean of 97.4.", "The remaining notes are on the crystal's structure and ground state.", "The crystal lies 6 meV per atom above another structure of this formula, one built by analogy with a form of GdAuSn, in space group F-43m."]}, "run_times": {"this_property": ["r²SCAN single point with band energies, 5 runs (12 atoms, 504 k-points, spin-polarised): from 46 s (bands at 63 k-points) to 1.9 min (bands at 360 k-points) on 16 vCPUs (AMD EPYC), summing to 7.0 min.", "BoltzTraP2, band interpolation and Boltzmann transport, 3 runs (12 atoms, 10 bands): from 4 s (63 irreducible k-points) to 6 s (360 irreducible k-points) on 4 vCPUs (AMD EPYC), summing to 15 s.", "Together these used 1.9 vCPU-hours."]}}